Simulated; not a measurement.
{"formula": "C14H12O8S4", "space_group": "P-1", "property": "band gap", "method": {"name": "HSE06, without phonons or spin–orbit coupling, but for the values that name the coupling", "program": "dft", "known_error": ""}, "notes": ["Coordinates of k are in the reciprocal axes of the conventional cell."], "structure": {"cell": {"a": 6.841, "b": 7.686, "c": 8.342, "alpha": 103.81, "beta": 98.08, "gamma": 99.48}, "sites": [["C", "2i", 0.0677, 0.2902, 0.0415], ["C", "2i", 0.11, 0.2824, 0.3464], ["C", "2i", 0.138, 0.8253, 0.0186], ["C", "2i", 0.1634, 0.7526, 0.5157], ["C", "2i", 0.1789, 0.3253, 0.1975], ["C", "2i", 0.4238, 0.905, 0.2358], ["C", "2i", 0.4215, 0.4543, 0.0245], ["H", "2i", 0.0784, 0.672, 0.3929], ["H", "2i", 0.1629, 0.8974, 0.5295], ["H", "2i", 0.3166, 0.7295, 0.5332], ["H", "2i", 0.4028, 0.0372, 0.3065], ["H", "2i", 0.4924, 0.8336, 0.3194], ["H", "2i", 0.4859, 0.0773, 0.8588], ["O", "2i", 0.0763, 0.693, 0.6459], ["O", "2i", 0.2106, 0.941, 0.956], ["O", "2i", 0.2172, 0.2364, 0.4513], ["O", "2i", 0.2274, 0.7905, 0.1575], ["S", "2i", 0.1885, 0.3562, 0.8894], ["S", "2i", 0.4331, 0.4258, 0.2284]], "relaxed_in": "r²SCAN+rVV10", "starting_structure": "a measured one from the Crystallography Open Database"}, "values": {"band_gap_eV": 1.58, "gap_type": "indirect, but nearly direct", "valence_top_at": "zone-boundary point k = (0.5, 0, 0)", "conduction_bottom_at": "zone-boundary point k = (0.5, 0, −0.5)", "least_direct_gap_eV": 1.59, "least_direct_gap_at": "zone-boundary point k = (0.5, 0, 0)", "band_gap_with_spin_orbit_eV": 1.58}, "ground_state": {"method": "r²SCAN+rVV10", "program": "dft", "energy_above_hull_meV_per_atom": 278, "band_gap_eV": 0.89, "magnetic_order": "none"}, "notes_on_the_results": {"notes": ["Spin–orbit coupling doesn't change the gap in r²SCAN on this structure, and so is taken not to change HSE06's.", "The remaining notes are on the crystal's structure and ground state.", "Its volume ends 5% smaller than in the measured structure from which it began. The calculation leaves out thermal and zero-point expansion."]}, "run_times": {"this_property": ["HSE06 single point with band energies (38 atoms, 48 k-points, bands at 4 k-points): 42 s on 32 vCPUs (AMD EPYC).", "r²SCAN single point, 2 runs (38 atoms): 8 s (36 k-points) and 16 s (120 k-points) on 16 vCPUs.", "r²SCAN single point with band energies, 3 runs (38 atoms, 60 k-points): from 12 s (bands at 30 k-points) to 19 s (bands at 191 k-points) on 16 vCPUs (AMD EPYC), summing to 45 s.", "r²SCAN+SOC single point with band energies (38 atoms, 48 k-points, with a search for the band edges over many further k-points): 28 s on 16 vCPUs (AMD EPYC).", "Together these used 48 vCPU-minutes.", "Of these, the runs added for a study of the band edges with spin–orbit coupling (methods run: r²SCAN, r²SCAN+SOC) used 26 vCPU-minutes.", "A calculation may also rest on runs that weren't added for it."]}}